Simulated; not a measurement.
{"material": "Ca(111) on V-ended VB₂(0001) (aluminium diboride structure)", "family": "metal films on borides", "design": {"metal": "Ca(111)", "substrate": "VB2(0001):V"}, "interface": "Ca(111) on V-ended VB₂(0001) (aluminium diboride structure)", "metal_structure": "fcc", "model": "A clean film on a clean face, at 0 K. It is strained to a common cell with at least six of its atoms to a layer, and never to a smaller one or a multiple of that, even where the two lattices match, so it usually meets the face at many different sites. The work of adhesion is the work to part them, or twice the metal's surface energy if that is less. The contact angle follows from it by the Young–Dupré equation.", "method": "r²SCAN+rVV10 with PAW at 450 eV, in the DFT code. The learned potential PET-MAD searched for the face's reconstruction and the film's placing, and DFT relaxed the lowest that it found, with the ceramic's lower half held and the film's outer layers rigid. There is no dipole correction. Each material's crystal and surface energy, and an insulator's band edges, were calculated once beforehand, and aren't among this design's timed runs.", "check_against_measurements": {"summary": "The work of adhesion was compared with published wetting, mostly read at second hand (Samsonov 1973, Passerone 2006 and 2007, and others). Nearly all is of liquid drops, whose works were divided by 0.78, the median ratio of the liquids' measured tensions to the calculated surface energies. On 18 pairs, changes were 1.21 J/m² off, against 1.36 for predicting none. All 18 were calculated to wet fully, though 13 were measured at over 90°, perhaps on oxidised faces. Each value is then twice the metal's surface energy, whatever the substrate. With one disputed pair, Cu on TiB₂, the method is no better than predicting no change. The height is unchecked. Those pairs are all on TiB₂, ZrB₂ and HfB₂, so the other borides are unchecked, as are films of Sb, Bi and compounds.", "properties": {"work of adhesion": {"bar": "missed, with an error in a change of 1.21 J/m² where at most 0.45 was allowed, and 55% of signs right where 80% were needed", "least_change_taken_as_resolved": "1.3 J/m²"}}}, "work_of_adhesion_J_per_m2": 1.12, "work_to_part_J_per_m2": 2.3, "work_to_part_before_sides_relax_J_per_m2": 2.35, "work_to_part_by_PET_MAD_J_per_m2": 2.13, "given_back_as_sides_relax_J_per_m2": {"film": 0.02, "ceramic": 0.03}, "contact_angle_degrees": 0, "metal_surface_energy_J_per_m2": 0.56, "ceramic_surface_energy_mean_of_both_faces_J_per_m2": 3.79, "first_layer_above_highest_ceramic_atom_angstrom": 2.72, "first_layer_to_nearest_ceramic_atom": {"Ca–B": {"least_angstrom": 4.1, "mean_angstrom": 4.18, "film_atoms": 7, "film_atoms_near_the_least": 6, "near_means_within_angstrom": 0.35}, "Ca–V": {"least_angstrom": 2.87, "mean_angstrom": 3.01, "film_atoms": 7, "film_atoms_near_the_least": 7, "near_means_within_angstrom": 0.35}}, "in_the_top_angstrom_of_a_cell_of_the_bare_face": "1 V", "area_angstrom2": 92.5, "film_principal_strains": [-0.0043, -0.0043], "angle_as_laid_between_film_shortest_in_plane_bond_and_face_shortest_repeat_degrees": 10.9, "k_mesh": [3, 3, 1], "structure_relaxed_by_PET_MAD": {"cell_angstrom": [[-8.95, -5.167, 0.0], [0.0, -10.335, 0.0], [0.0, 0.0, 30.933]], "elements": ["B", "B", "B", "B", "B", "B", "B", "B", "B", "B", "B", "B", "B", "B", "B", "B", "B", "B", "B", "B", "B", "B", "B", "B", "V", "V", "V", "V", "V", "V", "V", "V", "V", "V", "V", "V", "B", "B", "B", "B", "B", "B", "B", "B", "B", "B", "B", "B", "B", "B", "B", "B", "B", "B", "B", "B", "B", "B", "B", "B", "V", "V", "V", "V", "V", "V", "V", "V", "V", "V", "V", "V", "B", "B", "B", "B", "B", "B", "B", "B", "B", "B", "B", "B", "B", "B", "B", "B", "B", "B", "B", "B", "B", "B", "B", "B", "V", "V", "V", "V", "V", "V", "V", "V", "V", "V", "V", "V", "Ca", "Ca", "Ca", "Ca", "Ca", "Ca", "Ca", "Ca", "Ca", "Ca", "Ca", "Ca", "Ca", "Ca", "Ca", "Ca", "Ca", "Ca", "Ca", "Ca", "Ca", "Ca", "Ca", "Ca", "Ca", "Ca", "Ca", "Ca"], "positions_angstrom": [[-7.458, -11.196, 5.5], [-5.967, -8.612, 5.5], [-7.458, -6.028, 5.5], [-2.983, -8.612, 5.5], [-4.475, -6.028, 5.5], [-5.967, -13.779, 5.5], [-1.492, -6.028, 5.5], [-2.983, -3.444, 5.5], [-4.475, -11.196, 5.5], [-8.95, -8.612, 5.5], [-1.492, -11.196, 5.5], [-8.95, -13.779, 5.5], [-5.967, -12.057, 5.5], [-4.475, -9.473, 5.5], [-5.967, -6.889, 5.5], [-1.492, -9.473, 5.5], [-2.983, -6.889, 5.5], [-4.475, -4.306, 5.5], [-8.95, -12.057, 5.5], [-1.492, -4.306, 5.5], [-2.983, -12.057, 5.5], [-7.458, -9.473, 5.5], [-8.95, -6.889, 5.5], [-7.458, -14.64, 5.5], [-7.459, -12.918, 7.028], [-5.967, -10.335, 7.028], [-7.459, -7.751, 7.028], [-2.984, -10.335, 7.028], [-4.475, -7.751, 7.028], [-5.967, -5.167, 7.028], [-1.492, -7.751, 7.028], [-2.984, -5.167, 7.028], [-4.475, -12.918, 7.028], [-0.0, -5.167, 7.028], [-1.492, -2.584, 7.028], [-0.0, -10.335, 7.028], [-7.459, -11.196, 8.507], [-5.967, -8.612, 8.507], [-7.459, -6.029, 8.507], [-2.983, -8.612, 8.507], [-4.475, -6.029, 8.507], [-5.967, -3.445, 8.507], [-1.492, -6.029, 8.507], [-2.983, -3.445, 8.507], [-4.475, -11.196, 8.507], [0.0, -3.445, 8.507], [-1.492, -0.861, 8.507], [0.0, -8.612, 8.507], [-5.967, -12.057, 8.507], [-4.475, -9.474, 8.507], [-5.967, -6.89, 8.507], [-1.492, -9.474, 8.507], [-2.983, -6.89, 8.507], [-4.475, -4.306, 8.507], [-0.0, -6.89, 8.507], [-1.492, -4.306, 8.507], [-2.983, -1.722, 8.507], [-7.459, -9.474, 8.507], [-0.0, -1.722, 8.507], [-7.459, -4.306, 8.507], [-7.458, -12.918, 10.02], [-5.959, -10.34, 10.006], [-7.458, -7.751, 9.973], [-2.984, -10.335, 10.02], [-4.466, -7.748, 10.005], [-5.965, -5.158, 10.003], [-1.492, -7.751, 10.022], [-2.983, -5.168, 10.02], [-4.475, -2.583, 10.023], [0.0, -5.176, 10.004], [-1.5, -2.588, 10.002], [-0.007, 0.006, 10.001], [-7.448, -11.203, 11.555], [-5.957, -8.608, 11.477], [-7.466, -6.023, 11.471], [-2.985, -8.608, 11.588], [-4.473, -6.017, 11.55], [-5.967, -13.779, 11.576], [-1.486, -6.032, 11.586], [-2.983, -3.447, 11.573], [-4.474, -11.197, 11.582], [0.001, -3.456, 11.472], [-1.503, -11.203, 11.545], [-0.004, -8.617, 11.581], [-5.962, -12.053, 11.594], [-4.463, -9.47, 11.556], [-5.965, -6.88, 11.474], [-1.493, -9.474, 11.572], [-2.983, -6.89, 11.577], [-4.481, -4.305, 11.586], [0.0, -6.89, 11.576], [-1.493, -4.319, 11.548], [-2.983, -12.064, 11.586], [-7.449, -9.479, 11.477], [-0.009, -1.727, 11.472], [-7.468, -14.633, 11.546], [-7.464, -12.926, 12.974], [-5.977, -10.235, 12.927], [-7.458, -7.747, 12.783], [-2.973, -10.341, 12.975], [-4.562, -7.71, 12.922], [-6.046, -5.224, 12.915], [-1.487, -7.758, 12.985], [-2.98, -5.168, 12.972], [-4.47, -12.927, 12.991], [0.078, -5.107, 12.918], [-1.401, -2.625, 12.911], [0.011, -10.429, 12.907], [-3.601, -8.588, 15.625], [-1.102, -5.623, 15.626], [-7.456, -7.864, 15.533], [-4.854, -4.857, 15.621], [-2.384, -12.216, 15.625], [-8.719, -14.421, 15.624], [-6.175, -11.56, 15.625], [-5.765, -9.331, 18.993], [-3.2, -6.378, 19.006], [-0.641, -3.426, 18.99], [-7.037, -5.647, 18.985], [-4.479, -13.022, 19.007], [-1.926, -10.069, 19.003], [-8.315, -12.288, 19.005], [-7.896, -10.097, 22.229], [-5.339, -7.144, 22.229], [-2.781, -4.191, 22.229], [-0.224, -1.238, 22.229], [-6.617, -13.788, 22.229], [-4.06, -10.835, 22.229], [-1.503, -7.882, 22.229], [-3.634, -8.62, 25.433], [-1.077, -5.668, 25.433], [-7.47, -7.882, 25.433], [-4.912, -4.929, 25.433], [-2.355, -12.311, 25.433], [-8.748, -14.526, 25.433], [-6.191, -11.573, 25.433]]}, "structure_relaxed_by_DFT": {"cell_angstrom": [[-8.95, -5.167, 0.0], [0.0, -10.335, 0.0], [0.0, 0.0, 30.933]], "elements": ["B", "B", "B", "B", "B", "B", "B", "B", "B", "B", "B", "B", "B", "B", "B", "B", "B", "B", "B", "B", "B", "B", "B", "B", "V", "V", "V", "V", "V", "V", "V", "V", "V", "V", "V", "V", "B", "B", "B", "B", "B", "B", "B", "B", "B", "B", "B", "B", "B", "B", "B", "B", "B", "B", "B", "B", "B", "B", "B", "B", "V", "V", "V", "V", "V", "V", "V", "V", "V", "V", "V", "V", "B", "B", "B", "B", "B", "B", "B", "B", "B", "B", "B", "B", "B", "B", "B", "B", "B", "B", "B", "B", "B", "B", "B", "B", "V", "V", "V", "V", "V", "V", "V", "V", "V", "V", "V", "V", "Ca", "Ca", "Ca", "Ca", "Ca", "Ca", "Ca", "Ca", "Ca", "Ca", "Ca", "Ca", "Ca", "Ca", "Ca", "Ca", "Ca", "Ca", "Ca", "Ca", "Ca", "Ca", "Ca", "Ca", "Ca", "Ca", "Ca", "Ca"], "positions_angstrom": [[-7.458, -11.196, 5.5], [-5.967, -8.612, 5.5], [-7.458, -6.028, 5.5], [-2.983, -8.612, 5.5], [-4.475, -6.028, 5.5], [-5.967, -13.779, 5.5], [-1.492, -6.028, 5.5], [-2.983, -3.444, 5.5], [-4.475, -11.196, 5.5], [-8.95, -8.612, 5.5], [-1.492, -11.196, 5.5], [-8.95, -13.779, 5.5], [-5.967, -12.057, 5.5], [-4.475, -9.473, 5.5], [-5.967, -6.889, 5.5], [-1.492, -9.473, 5.5], [-2.983, -6.889, 5.5], [-4.475, -4.306, 5.5], [-8.95, -12.057, 5.5], [-1.492, -4.306, 5.5], [-2.983, -12.057, 5.5], [-7.458, -9.473, 5.5], [-8.95, -6.889, 5.5], [-7.458, -14.64, 5.5], [-7.459, -12.918, 7.028], [-5.967, -10.335, 7.028], [-7.459, -7.751, 7.028], [-2.984, -10.335, 7.028], [-4.475, -7.751, 7.028], [-5.967, -5.167, 7.028], [-1.492, -7.751, 7.028], [-2.984, -5.167, 7.028], [-4.475, -12.918, 7.028], [-0.0, -5.167, 7.028], [-1.492, -2.584, 7.028], [-0.0, -10.335, 7.028], [-7.459, -11.196, 8.507], [-5.967, -8.612, 8.507], [-7.459, -6.029, 8.507], [-2.983, -8.612, 8.507], [-4.475, -6.029, 8.507], [-5.967, -3.445, 8.507], [-1.492, -6.029, 8.507], [-2.983, -3.445, 8.507], [-4.475, -11.196, 8.507], [0.0, -3.445, 8.507], [-1.492, -0.861, 8.507], [0.0, -8.612, 8.507], [-5.967, -12.057, 8.507], [-4.475, -9.474, 8.507], [-5.967, -6.89, 8.507], [-1.492, -9.474, 8.507], [-2.983, -6.89, 8.507], [-4.475, -4.306, 8.507], [0.0, -6.89, 8.507], [-1.492, -4.306, 8.507], [-2.983, -1.722, 8.507], [-7.459, -9.474, 8.507], [0.0, -1.722, 8.507], [-7.459, -4.306, 8.507], [-7.458, -12.917, 10.017], [-5.962, -10.341, 10.011], [-7.457, -7.752, 9.995], [-2.985, -10.334, 10.017], [-4.467, -7.751, 10.01], [-5.962, -5.161, 10.007], [-1.492, -7.75, 10.02], [-2.983, -5.168, 10.017], [-4.476, -2.583, 10.02], [-0.003, -5.175, 10.01], [-1.499, -2.585, 10.006], [-0.004, 0.007, 10.005], [-7.451, -11.202, 11.556], [-5.96, -8.61, 11.52], [-7.462, -6.024, 11.509], [-2.984, -8.609, 11.572], [-4.472, -6.019, 11.55], [-5.966, -13.775, 11.563], [-1.488, -6.032, 11.575], [-2.985, -3.446, 11.563], [-4.474, -11.197, 11.571], [0.002, -3.451, 11.513], [-1.501, -11.199, 11.542], [-0.005, -8.613, 11.564], [-5.964, -12.055, 11.576], [-4.466, -9.471, 11.556], [-5.964, -6.883, 11.515], [-1.495, -9.472, 11.561], [-2.98, -6.888, 11.569], [-4.478, -4.304, 11.566], [-0.001, -6.891, 11.569], [-1.493, -4.316, 11.549], [-2.985, -12.062, 11.567], [-7.452, -9.476, 11.519], [-0.004, -1.725, 11.508], [-7.465, -14.634, 11.542], [-7.466, -12.928, 12.921], [-5.969, -10.287, 12.894], [-7.458, -7.741, 12.826], [-2.976, -10.342, 12.92], [-4.51, -7.726, 12.887], [-6.007, -5.182, 12.874], [-1.49, -7.759, 12.94], [-2.985, -5.163, 12.922], [-4.472, -12.925, 12.938], [0.038, -5.139, 12.887], [-1.449, -2.603, 12.874], [-0.002, -10.378, 12.868], [-3.621, -8.659, 15.659], [-1.101, -5.692, 15.659], [-7.482, -7.923, 15.694], [-4.874, -4.944, 15.656], [-2.378, -12.298, 15.655], [-8.723, -14.516, 15.664], [-6.189, -11.623, 15.65], [-5.762, -9.366, 18.961], [-3.205, -6.416, 18.963], [-0.646, -3.455, 18.962], [-7.037, -5.677, 18.963], [-4.48, -13.057, 18.953], [-1.918, -10.101, 18.961], [-8.318, -12.312, 18.958], [-7.891, -10.095, 22.166], [-5.334, -7.142, 22.166], [-2.776, -4.189, 22.166], [-0.219, -1.236, 22.166], [-6.612, -13.786, 22.166], [-4.055, -10.833, 22.166], [-1.498, -7.88, 22.166], [-3.629, -8.618, 25.369], [-1.072, -5.666, 25.369], [-7.465, -7.88, 25.369], [-4.908, -4.928, 25.369], [-2.35, -12.31, 25.369], [-8.743, -14.524, 25.369], [-6.186, -11.571, 25.369]]}, "work_of_adhesion_is_capped": "The calculated work to part is larger than the metal's own work of cohesion, so the work of adhesion is the latter. The work to part is the interface's, and a margin of under about 0.1 J/m² doesn't settle which would break first.", "run_times": ["search of a film's placings with PET-MAD (136 atoms): 53 s on 16 vCPUs (AMD EPYC).", "r²SCAN+rVV10 relaxation of a slab, 5 runs (28 to 136 atoms): 30 to 387 s each on 16 vCPUs (AMD EPYC, Intel Xeon)."]}